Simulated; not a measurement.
{"formula": "Se", "space_group": "Cc", "property": "band gap", "method": {"name": "HSE06, without phonons or spin–orbit coupling, but for the values that name the coupling", "program": "dft", "known_error": "In our tests on 150 semiconductors to which it gave 1 to 4 eV, HSE06 missed the measured gap by 0.3 eV on average, and was up to about 1 eV too narrow in ionic ones."}, "notes": ["HSE06's band edges were sought on its k-mesh, at points where the ground state's bands lie at or near their edges, and where its own levels pointed to a narrower gap. So a place that symmetry doesn't fix is usually taken from those bands, and is only rough.", "In our tests on 16 gaps under 4 eV, HSE06 with the coupling was 0.2 eV narrower than measured on average, and it can be 1 eV narrower in an ionic crystal.", "Coordinates of k are in the reciprocal axes of the conventional cell."], "caution": "The crystal's structure or ground state is in some doubt; see the notes after the results.", "values": {"band_gap_eV": 1.35, "gap_type": "indirect, but nearly direct", "valence_top_at": "near k = (0, 0.15, 0)", "conduction_bottom_at": "near k = (0, 0.28, 0)", "least_direct_gap_eV": 1.37, "least_direct_gap_at": "near k = (0, 0.25, 0)", "band_gap_with_spin_orbit_eV": 1.26}, "measured": ["Measured on Se (P3121): band gap 1.8 eV (298 K).", "Measured on Se (grey (trigonal), P3121): band gap 1.8 eV.", "Measured on Se (P3221): smallest direct gap 1.95 eV (at an unstated temperature)."], "structure": {"cell": {"a": 11.924, "b": 7.028, "c": 8.568, "beta": 125.31}, "sites": [["Se", "4a", 0, 0.0793, 0], ["Se", "4a", 0.1255, 0.4354, 0.6866], ["Se", "4a", 0.142, 0.1721, 0.4908], ["Se", "4a", 0.329, 0.3931, 0.9789], ["Se", "4a", 0.3531, 0.0551, 0.6852]], "relaxed_in": "r²SCAN+rVV10", "starting_structure": "a calculated one from the Alexandria database"}, "ground_state": {"method": "r²SCAN+rVV10", "program": "dft", "energy_above_hull_meV_per_atom": 138, "band_gap_eV": 0.91, "magnetic_order": "none"}, "notes_on_the_results": {"notes": ["At their nearest, the two edges' k-points lie 0.11 Å⁻¹ apart.", "The gap with spin–orbit coupling is HSE06's, less the 0.09 eV that the coupling takes from the gap in r²SCAN on this structure.", "The remaining notes are on the crystal's structure and ground state.", "Another structure of this formula, a measured one (COD 9008579) in space group P3_221, lies 138 meV per atom below the crystal."]}, "run_times": {"this_property": ["HSE06 single point with band energies (10 atoms, 60 k-points, bands at 9 k-points): 77 s on 16 vCPUs (Intel Xeon).", "r²SCAN single point, 2 runs (10 atoms): 10 s (36 k-points) and 27 s (144 k-points) on 4 vCPUs (Intel Xeon).", "r²SCAN single point with band energies (10 atoms, 84 k-points, bands at 133 k-points): 9 s on 16 vCPUs (AMD EPYC).", "r²SCAN single point with band energies, 2 runs (10 atoms, 84 k-points): 20 s (bands at 15 k-points) and 49 s (bands at 29 k-points) on 4 vCPUs (Intel Xeon).", "r²SCAN+SOC single point with band energies (10 atoms, 60 k-points, with a search for the band edges over many further k-points): 1.8 min on 16 vCPUs (Intel Xeon).", "Together these used 59 vCPU-minutes.", "Of these, the runs added for a study of the band edges with spin–orbit coupling (methods run: r²SCAN, r²SCAN+SOC) used 38 vCPU-minutes.", "A calculation may also rest on runs that weren't added for it."]}}